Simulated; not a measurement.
{"formula": "KYbFeO3", "space_group": "Cmcm", "property": "magnetic ground state among collinear orders", "method": {"name": "r²SCAN+U (U = 2.5 eV on Fe)", "program": "dft", "known_error": "On oxides and halides with a U in our tests, it told rightly whether a magnet has a net moment or is an antiferromagnet in 158 of 184, missed measured ordered moments by 0.3 μB on average, and gave an order to 10 of 11 that really have none."}, "notes": ["The moments are spins alone, and a site's is that within a sphere whose radius is about 0.4 of its atom's shortest bond.", "A label such as O1 counts that element's sites, in the structure's order.", "r²SCAN binds trivalent Yb too weakly, by about 0.6 eV for each Yb atom beyond its usual error, and divalent YbCl₂ by 0.4, in our tests against measurement. It also puts Yb's filled 4f levels too high, which narrows the gap of a compound of divalent Yb or closes it.", "Beside the open 4f shell of trivalent Ce, Eu or Yb, the gap in r²SCAN+U usually opens at the 4f levels, and was 4 to 8 times too narrow in our tests on five oxides."], "caution": "Some of these results are doubtful; see the notes after them.", "values": {"magnetic_order": "ferrimagnetic", "kind_of_order_is_decided_in_this_method": false, "net_moment_μB_per_formula_unit": 3.0, "magnetisation_T": 0.35, "site_moments_μB": {"Yb": -0.87, "Fe": 3.12, "O1": 0.12, "O2": 0.04}, "list_of_orders": [{"order": "the ground state's order (spins opposed in none of the Fe–Fe pairs at 3.51 Å, none at 4.95 Å, none at 6.41 Å, none of the Yb–Yb pairs at 4.48 Å and all of the Fe–Yb pairs at 3.03 Å)", "energy_meV_per_magnetic_atom": -10.5}, {"order": "spins opposed in none of the Fe–Fe pairs at 3.51 Å, none at 4.95 Å, all at 6.41 Å, none of the Yb–Yb pairs at 4.48 Å and all of the Fe–Yb pairs at 3.03 Å", "energy_meV_per_magnetic_atom": -10.4}, {"order": "spins opposed in none of the Fe–Fe pairs at 3.51 Å, all at 4.95 Å, all at 6.41 Å, none of the Yb–Yb pairs at 4.48 Å and half of the Fe–Yb pairs at 3.03 Å", "energy_meV_per_magnetic_atom": -6.4}, {"order": "spins opposed in all of the Fe–Fe pairs at 3.51 Å, none at 4.95 Å, half at 6.41 Å, all of the Yb–Yb pairs at 4.48 Å and half of the Fe–Yb pairs at 3.03 Å", "energy_meV_per_magnetic_atom": -5.4}, {"order": "parallel spins", "energy_meV_per_magnetic_atom": 0}]}, "structure": {"cell": {"a": 3.499, "b": 12.668, "c": 8.957}, "sites": [["K", "4c", 0, 0.3091, 0.25], ["Yb", "4a", 0, 0, 0], ["Fe", "4c", 0, 0.5831, 0.25], ["O", "4c", 0, 0.9843, 0.25], ["O", "8f", 0, 0.3917, 0.5421]], "relaxed_in": "r²SCAN+U (U = 2.5 eV on Fe)", "starting_structure": "a calculated one from the Open Quantum Materials Database"}, "ground_state": {"method": "r²SCAN+U", "program": "dft", "energy_above_hull_meV_per_atom": 154}, "notes_on_the_results": {"notes": ["By their coarse meshes of k-points, the list's energies can be several meV off.", "The crystal's relaxation moved far from the starting structure.", "The lowest calculated mixture of competing phases rests on the fitted energy of Fe, with which that metal's compounds are usually off by 0.1 eV for each of its atoms, and seldom by over 0.3. Alloys and other metal-rich compounds of Fe are left out in r²SCAN+U, and one of them might lower the mixture.", "The magnetic order is undecided, since the lowest states are too close to rank with confidence. One of them has opposed spins and no net moment, and the values are for another. Spins are opposed in all of the Fe–Yb pairs at 3.03 Å and in none of the Fe–Fe pairs at 3.50 Å.", "No state is clearly lower than this one, of those found from 12 collinear starts. The list's distances and energies, per Yb or Fe atom, are from rougher runs with fewer k-points, on the structure relaxed from parallel spins. With the two compared states relaxed and with the full k-points, this state lies 11.4 meV per Yb or Fe atom below parallel spins. The list leaves out further states, from −5.8 up.", "The electrons with a U may settle in several states, and this is the lowest that a search found in this cell.", "Its bands and formation energy have no values with spin–orbit coupling, since the run with it ended with other moments than the run without, which may or may not be the coupling's doing.", "The sizes of their spin moments in μB with the coupling, and in brackets without it, are: Yb 0.83 (0.87), Fe 3.14 (3.12), O 0.12 (0.06), net 4.92 (3.00) per formula unit."]}}